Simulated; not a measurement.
{"formula": "Sr2Ir2O7", "space_group": "Fd-3m", "property": "magnetocrystalline anisotropy and orbital moments", "method": {"name": "r²SCAN with spin–orbit coupling, by second variation with a local stand-in for r²SCAN's exchange–correlation kernel in the spins' response", "program": "dft", "known_error": "On 20 ferromagnetic metals in our tests, given their measured structures and orders, it had the measured easy direction for 15 and the anisotropy constant within a factor of two for 10, but another order can reverse its sign."}, "notes": ["These values belong to the calculated collinear order, which may well not be the real one, and another order would have others.", "The finest k-mesh has 125 points, with 158 empty bands and a smearing of 0.1 eV.", "By its cubic symmetry the crystal has no anisotropy of second order.", "An element's sites are numbered as they come in the structure.", "The remaining notes are on the crystal's structure and ground state.", "Without a U, r²SCAN can turn an insulating oxide or halide with moments into a metal.", "r²SCAN can give a metal moments that are too large, or that the real one lacks, and can choose the wrong order."], "caution": "The crystal's structure or ground state is in some doubt; see the notes after the results.", "values": {"anisotropy_constant_MJ_per_m3": null}, "structure": {"origin_choice": 2, "cell": {"a": 10.43}, "sites": [["Sr", "16c", 0, 0, 0], ["Ir", "16d", 0.5, 0.5, 0.5], ["O", "8a", 0.125, 0.125, 0.125], ["O", "48f", 0.433, 0.125, 0.125]], "relaxed_in": "r²SCAN", "starting_structure": "a calculated one from the Alexandria database"}, "ground_state": {"method": "r²SCAN", "program": "dft", "energy_above_hull_meV_per_atom": 70, "magnetic_order": "ferromagnetic"}, "notes_on_the_results": {"notes": ["None of the figures below is given as a value, since it is an oxide or a halide that comes out as a metal, which is often false and then spoils the anisotropy.", "Spin–orbit coupling is added to the collinear state by second variation. In r²SCAN the spin moments within atomic spheres are Ir 0.21, O1 0.15, O2 0.06 μB. The net spin moment gives μ₀M = 0.09 T.", "Orbital moments within atomic spheres, in second variation, with the spins along a, and positive where parallel to the atom's spin: Ir 0.040; O1 −0.005; O2 0.006 μB.", "The remaining notes are on the crystal's structure and ground state.", "The crystal lies 70 meV per atom above another structure of this formula, one built by analogy with a form of Sr₂Sb₂O₇, in space group Imma.", "Spin–orbit coupling takes the ground state's density of states at the Fermi level from 0.55 to 0.39 per eV per atom. So large a change may come from a sharp peak, and is then unreliable."]}, "run_times": {"this_property": ["r²SCAN single point with force-theorem magnetic anisotropy (22 atoms, 5×5×5 k-mesh, spin-polarised): 28 s on 16 vCPUs (AMD EPYC)."]}}